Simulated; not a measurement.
{"step": "Pt(Cp)* → Pt* + (Cp)*", "abbreviations": {"Cp": "cyclopentadienyl, C5H5"}, "face": "PtSi(011)", "about": "Part of a network of reactions for the thermal atomic layer deposition of PtSi on itself. The slab was cut from the crystal at rev-vdW-DF2's lattice (a = 5.657, b = 3.626, c = 5.967 Å), and is 8.2 Å thick, with its lowest 50% of atoms held and Si outermost. In rev-vdW-DF2 it had the lowest surface energy of 37 endings of 9 low-index faces that aren't polar, each in its smallest cell, at chemical potentials midway between those of the film's equilibria with its two neighbouring solids. In rev-vdW-DF2's tests of this slab with Cl, CO and an adatom, a finer k-mesh than the energies' moved an energy of adsorption by up to 0.02 eV (1.4%), and more held layers by 0.11 eV (9.7%), where the percentages are of those energies' mean size.", "method": "Plane-wave PAW DFT in our DFT code. rev-vdW-DF2 made the structures and vibrations, from starts that learned potentials proposed, and r²SCAN+rVV10, optB88-vdW and RPBE are single points on those structures. optB88-vdW is close kin to rev-vdW-DF2, so their agreement shows little, and RPBE has no dispersion, so it binds large fragments too weakly. A star marks what is adsorbed. Each fragment is alone in its cell on a clean face, where a film that grows is crowded and rough. Energies are electronic, with no zero-point energy unless they say so. The slab is Pt48Si48, with its lowest 48 atoms held, in a cell of 1.58 nm² by 25 Å, with a dipole correction. Its k-mesh is 2×2 shifted for structures and 2×2 shifted for energies, which are extrapolated from a Gaussian smearing of 0.2 eV. Each energy had a search for lower electronic states. rev-vdW-DF2's also tested for a magnet, and the other methods have spin only where it found one. Wavenumbers are with the slab held still, so by the reduced mass the stretch of a bond to one of its atoms is too low, by up to about half where that atom is much the lighter. Reactants and products are each at their lowest found, and apart, from runs that aren't among those timed here. Atoms count as bonded within 1.22 times the sum of their covalent radii plus 0.1 Å, and hollows of different stacking aren't told apart.", "search": "The learned potential PET-MAD began 32 scans, and refined the lowest, which it also tried at 24 other places. Another learned potential climbed from 32 copies of the lowest tops. DFT tried 2 of the lowest paths, and a lower one may exist. Moves between sites and conformers are taken to be faster than the step. One calculator jumped between all these structures, which is the likely cause of any warning on its trajectory's energy.", "known_errors": ["Against 15 barriers of small molecules on Ru, Rh, Ir and NiAl, derived from measurements (three are those of functionals that match molecular beams, one of them RPBE), the mean absolute error was 0.41 eV (46% of the mean size) in rev-vdW-DF2, 0.50 (55%) in r²SCAN+rVV10, 0.35 (39%) in optB88-vdW and 0.16 (18%) in RPBE. On average rev-vdW-DF2 put the 7 from the gas 0.56 eV (77%) too low, the 5 splittings on the surface 0.29 eV (31%) too low and the 3 recombinations 0.28 eV (22%) too high. In rev-vdW-DF2, 29 differences between them of over 0.2 eV (0.87 on average) were 58% off, and 86% had the right sign. So rev-vdW-DF2 missed our pass mark (0.2 eV and 25%, with differences under 50% off and 85% right in sign). RPBE met it. Trends between faces are barely tested. No measured case had a halogen, a precursor or a large ligand, or was on Mo or a silicide.", "In all 26 whole reactions that were checked against tabulated enthalpies (of metal halides, carbonyls and RuO₄), all four methods put the way from the gaseous precursor to the film too far uphill, by a mean 1.6 to 1.9 eV a molecule (47% to 57% of the mean size). Their spread doesn't show this error, and how it's shared among the steps is unknown.", "A random 162 steps were searched again on PET-MAD alone, about three times as hard and from another seed. In rev-vdW-DF2 its top was over 0.1 eV lower (about 14% of a typical barrier) in 24, and that much higher in 11. Only 10 of the lower ones were converged saddles that lead to the products, and those were at most 0.5 eV lower.", "As a test of the program alone, VASP made r²SCAN+rVV10 single points on the same structures for 1099 steps of smaller fragments without spin. Its barriers differed from our DFT code's by a mean 0.004 eV (0.6% of their mean size), and by at most 0.03."], "outcome": "The top is a saddle that was converged on DFT's forces, with a negative curvature along its mode. DFT relaxations from its two sides gave the structures before and after it. Those could stop at 0.05 eV/Å, so either may be a shelf and no true minimum.", "top_above_the_reactants_eV": {"rev-vdW-DF2": 0.76, "r²SCAN+rVV10": 0.86, "optB88-vdW": 0.57, "RPBE": 0.3, "range": "0.56 eV, 90% of their mean size (0.29 eV without RPBE)"}, "reaction_energy_eV": {"rev-vdW-DF2": 0.43, "r²SCAN+rVV10": 0.45, "optB88-vdW": 0.4, "RPBE": 0.38, "range": "0.07 eV, 17% of their mean size (0.05 eV without RPBE)", "signs": "agree"}, "rates": {"about": "By transition-state theory, at kT/h over the highest in free energy of the top and the two sides, with no tunnelling, diffusion or count of equivalent paths. Where two fragments meet, a constant is per site, and is to be multiplied by both coverages. The adsorbate's atoms vibrate harmonically on a rigid slab, with imaginary modes and those under 50 cm⁻¹ raised to that, which understates the entropy of what is loosely bound.", "°C": [200, 300, 400], "forward": {"rev-vdW-DF2_zero_point_change_to_the_top_eV": -0.01, "rev-vdW-DF2_prefactor_over_the_top_at_300_°C_per_s": "6.0e+13", "log10_rate_constant_per_s": {"rev-vdW-DF2": [5.7, 7.1, 8.2], "r²SCAN+rVV10": [4.6, 6.3, 7.4], "optB88-vdW": [7.7, 8.8, 9.6], "RPBE": [9.2, 9.9, 10.5], "range": [4.6, 3.6, 3.1], "range_without_RPBE": [3.1, 2.5, 2.2]}}, "backward": {"rev-vdW-DF2_zero_point_change_to_the_top_eV": -0.01, "rev-vdW-DF2_prefactor_over_the_top_at_300_°C_per_s": "4.0e+13", "log10_rate_constant_per_s": {"rev-vdW-DF2": [10.1, 10.7, 11.2], "r²SCAN+rVV10": [9.3, 10.1, 10.6], "optB88-vdW": [11.8, 12.2, 12.4], "RPBE": [13.0, 13.1, 13.1], "range": [3.7, 3.0, 2.5], "range_without_RPBE": [2.5, 2.1, 1.8]}}}, "in_rev-vdW-DF2": {"apart": {"Pt(Cp)*": "Pt to 4 Pt and 2 Si; C to 1 Si (×2)", "Pt*": "Pt to 4 Pt and 2 Si", "(Cp)*": "C to 1 Si (×2); C to 1 Pt"}, "along_the_path": {"before": {"eV_against_the_top_on_the_structures_mesh": -0.14, "parting_Pt1–C6_Å": 2.2, "bonded": "Pt to 1 Pt and 2 Si; C to 1 Si"}, "top": {"eV_against_the_top_on_the_structures_mesh": 0.0, "parting_Pt1–C6_Å": 3.23, "bonded": "Pt to 1 Pt and 2 Si; C to 1 Si"}, "after": {"eV_against_the_top_on_the_structures_mesh": -0.08, "parting_Pt1–C6_Å": 4.32, "bonded": "Pt to 2 Pt and 2 Si; C to 1 Si"}}, "at_the_top": {"bonds_to_the_slab_Å": {"Pt1–Si(s)": [2.29, 2.31], "Pt1–Pt(s)": [2.82], "C10–Si(s)": [1.94]}, "own_bonds_Å": {"C2–C4": 1.36, "C4–C6": 1.45, "C6–C8": 1.36, "C2–C10": 1.49, "C8–C10": 1.49}, "bader_charge_e": -1.42, "bader_charges_e": {"Pt1": -0.84, "C2": -0.06, "C4": -0.03, "C6": -0.04, "C8": -0.05, "C10": -0.61}, "work_function_eV": {"clean": 5.07, "with_it": 4.84}, "d_band_centre_of_the_bonded_atoms_when_clean_eV": -3.52, "largest_move_of_a_slab_atom_Å": 0.12, "wavenumbers_cm-1": "13 30 66 88 103 108 133 194 303 550 632 688 730 800 808 873 902 927 952 970 1010 1069 1097 1179 1262 1360 1443 1537 2939 3051 3112 3128 3134", "structure_Å": "Pt1 0.00 0.00 1.49; C2 -4.43 2.15 2.53; H3 -4.98 3.09 2.53; C4 -3.21 1.92 3.08; H5 -2.59 2.65 3.60; C6 -2.86 0.52 2.90; H7 -1.96 0.05 3.29; C8 -3.85 -0.10 2.21; H9 -3.89 -1.15 1.92; C10 -4.91 0.90 1.88; H11 -5.93 0.59 2.16; Pt(s) -1.12 0.32 -1.07; Si(s) 0.93 1.49 0.02; Si(s) -0.27 -1.76 0.02; Si(s) -5.09 1.14 -0.03"}}, "notes": ["In RPBE the top lies below the reactants or the products, so the barrier is only the rise to the higher of those."], "doubts": ["Some of these results are doubtful; see the notes after them."], "notes_on_the_results": {"doubts": ["On a rigid slab the saddle has no imaginary mode, so its lowest one is left out of the rates."]}, "run_times": ["a search for a fragment's poses with the learned potential PET-MAD (107 atoms): 737 s on 16 vCPUs (AMD EPYC).", "a search for a step's saddles with the learned potential PET-MAD (107 atoms): 2,112 s on 16 vCPUs (AMD EPYC).", "rev-vdW-DF2 search for a saddle and its ends in our DFT code, with the learned potential PET-MAD choosing the steps, 2 runs (107 atoms): 656 to 3,008 s each on 16 vCPUs (Intel Xeon).", "rev-vdW-DF2 relaxation of a slab in our DFT code (96 atoms): 43 s on 16 vCPUs (AMD EPYC).", "rev-vdW-DF2 single point on a slab in our DFT code, with a search for lower electronic states, 3 runs (96 to 107 atoms): 25 to 628 s each on 16 vCPUs (AMD EPYC, Intel Xeon).", "r²SCAN+rVV10 single point on a slab in our DFT code, with a search for lower electronic states, 2 runs (96 to 107 atoms): 137 to 233 s each on 16 vCPUs (AMD EPYC).", "optB88-vdW single point on a slab in our DFT code, with a search for lower electronic states, 2 runs (96 to 107 atoms): 42 to 96 s each on 16 vCPUs (AMD EPYC).", "RPBE single point on a slab in our DFT code, with a search for lower electronic states, 2 runs (96 to 107 atoms): 25 to 35 s each on 16 vCPUs (AMD EPYC).", "searches for saddles and their ends with a learned potential, and not DFT (107 atoms): 10 s on one shared H100.", "rev-vdW-DF2 force constants of an adsorbate by finite differences in our DFT code, 2 runs (107 atoms): 1,170 to 1,190 s each on 16 vCPUs (Intel Xeon)."]}